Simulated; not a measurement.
{"formula": "Cs3VO(CO3)(O2)2", "space_group": "Cm", "property": "band gap", "method": {"name": "HSE06, without phonons or spin–orbit coupling, but for the values that name the coupling", "program": "dft"}, "notes": ["Coordinates of k are in the reciprocal axes of the conventional cell."], "structure": {"cell": {"a": 9.45, "b": 10.113, "c": 6.18, "beta": 123.3}, "sites": [["Cs", "2a", 0, 0, 0], ["Cs", "4b", 0.0321, 0.2808, 0.5468], ["V", "2a", 0.4038, 0, 0.9144], ["C", "2a", 0.7264, 0, 0.2418], ["O", "2a", 0.3001, 0, 0.6001], ["O", "2a", 0.634, 0, 0.3353], ["O", "2a", 0.6404, 0, 0.9857], ["O", "2a", 0.8855, 0, 0.3765], ["O", "4b", 0.2978, 0.127, -0.003], ["O", "4b", 0.4258, 0.1896, 0.9728]], "relaxed_in": "r²SCAN", "starting_structure": "a measured one from the Crystallography Open Database"}, "values": {"band_gap_eV": 4.08, "gap_type": "indirect", "valence_top_at": "zone-boundary point k = (0, 1, 0)", "conduction_bottom_at": "zone-boundary point k = (1, 0, −0.5)", "least_direct_gap_eV": 4.21, "least_direct_gap_at": "zone-boundary point k = (1, 0, −0.5)", "band_gap_with_spin_orbit_eV": 4.08}, "ground_state": {"method": "r²SCAN", "program": "dft", "energy_above_hull_meV_per_atom": 48, "band_gap_eV": 2.64, "magnetic_order": "none"}, "notes_on_the_results": {"notes": ["Spin–orbit coupling doesn't change the gap in r²SCAN on this structure, and so is taken not to change HSE06's."], "on_the_method": {"known_error": "In our tests on 35 oxides of early transition metals to which it gave over 4 eV, HSE06's gap was always wider than the measured one, mostly an edge of absorption, by 1.0 eV on average."}}, "run_times": {"this_property": ["HSE06 single point with band energies (13 atoms, 36 k-points, bands at 4 k-points): 28 s on 16 vCPUs (AMD EPYC).", "r²SCAN+SOC single point with band energies (13 atoms, 36 k-points, with a search for the band edges over many further k-points): 31 s on 16 vCPUs (AMD EPYC).", "Together these used 16 vCPU-minutes.", "Of these, the runs added for a study of the band edges with spin–orbit coupling (methods run: r²SCAN+SOC) used 8.3 vCPU-minutes.", "A calculation may also rest on runs that weren't added for it."]}}